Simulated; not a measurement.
{"formula": "RbGdS2", "space_group": "R-3m", "property": "lattice thermal conductivity", "of": {"temperature_K": 600}, "method": {"name": "the phonons' Boltzmann equation with three-phonon, four-phonon and isotope scattering but none by spins, and wave-like tunnelling between branches, on forces from r²SCAN+rVV10", "program": "The DFT code, phono3py 4.13 and FourPhonon 1.3, with our own scripts for the force constants", "known_error": "In our test of r²SCAN near 300 K on 44 crystals that are bonded in three dimensions, it lay typically 13% above single crystals' measured values and 50% above polycrystals', and one in ten was off by a factor of 2. None of those was a metal or a magnet, or held hydrogen."}, "notes": ["The conductivity is a mean over directions, for the perfect lattice as it is at 0 K, whether or not that survives to this temperature.", "The force constants were fitted to the forces in 78 randomly displaced supercells, with Born charges found by perturbation theory with PBEsol, on the crystal as relaxed in that.", "The strongest bonds set the cubic forces' share, which says little of a loosely held atom.", "The carriers' medians are weighted by the heat that each mode carries, and that of the free path needn't be the product of the other two. These medians follow whichever modes still carry the heat, so more scattering can raise them.", "Branches are counted from the lowest at each wavevector.", "The phonons' mesh has 3,969 wavevectors, and a listed mode's share of the heat is that of all its equivalent wavevectors together. The modes nearest Γ also stand for the longer waves that the mesh misses, so their shares, and those of the lowest frequencies, depend on the mesh. The four-phonon rates are sampled at random, so the lifetime and share of a mode that is scattered mostly that way can be far off.", "Tunnelling between branches is in the conductivity, and is left out of the shares of the heat and of the medians.", "The heat capacity and the diffusivity too are the vibrations' alone.", "Wavevectors q are in the reciprocal axes of the conventional cell.", "The remaining notes are on the crystal's structure and ground state.", "The gap in r²SCAN+rVV10 is typically 20 to 30% too narrow, by our tests.", "r²SCAN+rVV10 can choose the wrong magnetic order, or give one to a crystal that really has none."], "caution": "Some of these results are doubtful; see the notes after them.", "values": {"conductivity_W_per_m_K": 2.0, "conductivity_by_axis_W_per_m_K": {"a": 2.3, "b": 2.3, "c": 1.4}, "isotopically_pure_conductivity_W_per_m_K": 2.0, "conductivity_in_100_nm_grains_W_per_m_K": 1.7, "conductivity_by_axis_within_one_100_nm_grain_W_per_m_K": {"a": 2.0, "b": 2.0, "c": 1.1}, "frequency_below_which_heat_is_carried_in_100_nm_grains_cm-1": {"50%": 59, "90%": 111}, "percent_of_heat_by_the_lowest_three_branches_in_100_nm_grains": 73, "lattice_thermal_diffusivity_mm2_per_s": 1.4, "isochoric_heat_capacity_MJ_per_m3_K": 1.48, "heat_carriers": {"median_free_path_nm": 12, "median_speed_km_per_s": 2.0, "median_lifetime_ps": 5.7, "percent_of_heat_capacity_that_carries_half_the_heat": 2.9}, "frequency_below_which_heat_is_carried_cm-1": {"50%": 54, "90%": 104}, "percent_of_heat_by_frequency_cm-1": {"0 to 20": 11, "20 to 40": 21, "40 to 60": 26, "60 to 80": 19, "80 to 100": 11, "100 to 120": 5, "120 to 140": 2, "over 140": 5}, "percent_of_heat_by_branch": {"1": 30, "2": 24, "3": 23, "4": 4, "5": 11, "6": 3, "7 to 12": 5}, "modes_that_carry_the_most_heat": [{"branch": 3, "at": "q = (1/21, 0, 0)", "equivalent_wavevectors": 6, "frequency_cm-1": 20, "speed_km_per_s": 4.5, "lifetime_ps": 24, "percent_of_heat": 2.5}, {"branch": 1, "at": "q = (0, 1/21, 1/3)", "equivalent_wavevectors": 6, "frequency_cm-1": 16, "speed_km_per_s": 2.6, "lifetime_ps": 66, "percent_of_heat": 2.2}, {"branch": 2, "at": "q = (1/21, 0, 1/3)", "equivalent_wavevectors": 6, "frequency_cm-1": 17, "speed_km_per_s": 2.6, "lifetime_ps": 54, "percent_of_heat": 1.8}, {"branch": 2, "at": "q = (1/21, 0, 0)", "equivalent_wavevectors": 6, "frequency_cm-1": 12, "speed_km_per_s": 2.8, "lifetime_ps": 39, "percent_of_heat": 1.5}, {"branch": 3, "at": "q = (0, 0, 1/3)", "equivalent_wavevectors": 2, "frequency_cm-1": 20, "speed_km_per_s": 4.1, "lifetime_ps": 42, "percent_of_heat": 1.5}, {"branch": 3, "at": "q = (1/21, 1/21, 0)", "equivalent_wavevectors": 6, "frequency_cm-1": 34, "speed_km_per_s": 4.2, "lifetime_ps": 17, "percent_of_heat": 1.3}, {"branch": 3, "at": "q = (0, 1/21, 1/3)", "equivalent_wavevectors": 6, "frequency_cm-1": 27, "speed_km_per_s": 4.0, "lifetime_ps": 15, "percent_of_heat": 1.2}, {"branch": 1, "at": "q = (1/21, 0, 1/3)", "equivalent_wavevectors": 6, "frequency_cm-1": 14, "speed_km_per_s": 2.0, "lifetime_ps": 46, "percent_of_heat": 0.9}], "heat_capacity_weighted_anharmonic_linewidth_percent_of_frequency": 3.8, "cubic_forces_at_classical_thermal_displacements_percent_of_harmonic": 28, "four_phonon_percent_of_heat_carrying_phonons_scattering": 17, "tunnelling_percent_of_conductivity": 5}, "structure": {"cell": {"a": 4.091, "c": 22.829}, "sites": [["Rb", "3a", 0, 0, 0], ["Gd", "3b", 0, 0, 0.5], ["S", "6c", 0, 0, 0.2318]], "relaxed_in": "r²SCAN+rVV10", "starting_structure": "a measured one from the Crystallography Open Database"}, "ground_state": {"method": "r²SCAN+rVV10", "program": "dft", "energy_above_hull_meV_per_atom": 0, "magnetic_order": "antiferromagnetic"}, "notes_on_the_results": {"notes": ["The forces are those of the antiferromagnetic state that was calculated, at 0 K. Its spins then have less symmetry than the crystal, so the fit averages the force constants over their domains, and misses the harmonic forces by 0.9%. Heat that the spins carry is left out, and so is their scattering of phonons. That scattering would lower the lattice's part, above all where the spins are disordered. In our test at 300 K, MnF₂, MnO and MnTe, and NiO and Fe₂O₃ with a U, came out at 0.7 to 1.4 times their measured conductivities, but Cr₂O₃ at 3.4 times.", "The conductivity would be 24% higher without four-phonon scattering, and 3% lower in the relaxation-time approximation.", "Our own correction for the longest sound waves, which phono3py's mesh samples poorly, gives 6% of the conductivity.", "The grains' walls are taken to scatter every phonon. The conductivity in grains includes 0.11 W/(m K) of tunnelling, which was calculated again with the walls' scattering added to the modes' widths. The values by axis within one grain include tunnelling.", "Tunnelling isn't calculated again for the mean values without four-phonon scattering and with one isotope of each element, but is held at 0.11 W/(m K).", "By the fitted force constants, the lowest optical mode at Γ is 74 cm⁻¹, moving the atoms mostly perpendicular to c, with 70% of its kinetic energy on Rb and 29% on Gd; and the lowest mode of the waves that double the cell, at q = (0, 0, 3/2), is 40 cm⁻¹, moving the atoms mostly perpendicular to c, with 80% of its kinetic energy on Gd and 20% on S. Under 40 cm⁻¹ the fit can be off by tens of cm⁻¹, and can hide a weak instability. A mode can be low because its atoms are heavy, so these shares needn't show which atom is held most loosely.", "A separate calculation of its harmonic spectrum, by frozen waves, found no imaginary mode at its own wavevectors."]}, "run_times": {"this_property": ["Drawing of randomly displaced supercells: 2 s on 4 vCPUs (AMD EPYC).", "r²SCAN+rVV10 single point, 82 runs (spin-polarised): from 9 s (24 atoms, 2×2×2 k-mesh) to 48 s (40 atoms, 18 k-points) on 16 vCPUs (AMD EPYC), summing to 27 min.", "PBEsol single point, 2 runs (8 atoms, spin-polarised): 10 s (48 k-points) and 15 s (200 k-points) on 4 vCPUs (AMD EPYC).", "PBEsol relaxation (8 atoms, 48 k-points, spin-polarised, 5 steps): 17 s on 4 vCPUs (AMD EPYC).", "PBEsol single point with band energies (8 atoms, 200 k-points, bands at 98 k-points, spin-polarised): 12 s on 16 vCPUs (AMD EPYC).", "PBEsol single point with band energies (8 atoms, 200 k-points, bands at 21 k-points, spin-polarised): 18 s on 4 vCPUs (AMD EPYC).", "PBEsol DFPT permittivity and Born charges with their ground state (8 atoms, 80 k-points, further k-points of its own for the field's response, spin-polarised): 19 s on 16 vCPUs (AMD EPYC).", "phono3py and FourPhonon, phonon Boltzmann transport with three-phonon scattering and randomly sampled four-phonon processes, after a fit of force constants to given forces (4 atoms, 3,969 three-phonon q-points): 3.8 min on 16 vCPUs (AMD EPYC).", "Together these used 8.5 vCPU-hours."]}}